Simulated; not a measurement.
{"formula": "NbTe2", "space_group": "C2/m", "property": "Bader charges", "method": {"name": "r²SCAN+rVV10, with Bader's analysis of the density", "program": "our DFT code", "known_error": "In our tests on over 100 crystals, our DFT code's and VASP's mean charges of an element differed by 0.01 e in the median, and by about 0.3 e at most, in perchlorates, where our DFT code's match a calculation with all the electrons."}, "notes": ["Sites are numbered by element in the order of the structure's list, and are given only where an element's atoms differ by 0.05 e or more.", "A Bader charge is not an oxidation state: in a salt it's usually smaller, and in an alloy it also counts how the atoms share the space.", "Our own script averages the atoms' charges, and gives any maximum of the density on a bond between two like atoms of a non-metal or metalloid to those atoms.", "Electrons between the atoms, as in an electride, count as an atom's unless the density has a maximum there.", "The values leave out spin–orbit coupling."], "structure": {"cell": {"a": 14.747, "b": 3.677, "c": 9.447, "beta": 110.58}, "sites": [["Nb", "2a", 0, 0, 0], ["Nb", "4i", 0.362, 0, 0.7107], ["Te", "4i", 0.0041, 0, 0.3067], ["Te", "4i", 0.2956, 0, 0.381], ["Te", "4i", 0.3516, 0, 0.9874]], "relaxed_in": "r²SCAN+rVV10", "starting_structure": "a measured one from the Crystallography Open Database"}, "values": {"mean_charges_e": {"Nb": 1.14, "Te": -0.57}, "charges_of_unlike_sites_e": {"Nb1": 1.04, "Nb2": 1.19, "Te1": -0.58, "Te2": -0.53, "Te3": -0.6}, "mean_basin_volumes_Å3": {"Nb": 15.6, "Te": 32.2}}, "ground_state": {"method": "r²SCAN+rVV10", "program": "our DFT code", "energy_above_hull_meV_per_atom": 0, "magnetic_order": "none"}, "run_times": {"this_property": ["Our DFT code, r²SCAN+rVV10 single point with Bader charges (9 atoms, 441 k-points): 18 s on 16 vCPUs (Intel Xeon)."]}}